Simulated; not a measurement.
{"formula": "BaAl2Si3O4N4", "space_group": "Cmc2_1", "property": "Seebeck coefficient against doping and temperature", "of": {"carriers": "electrons"}, "method": {"name": "Boltzmann equation at a constant relaxation time, on r²SCAN's bands with spin–orbit coupling", "program": "The DFT code and BoltzTraP2 26.3.1", "known_error": "In our only tests with gaps over 1 eV in r²SCAN, on three oxides and TiCoSb, whose gaps reach 2.2 eV, it fell short of all 14 measured coefficients, typically by a third. Our checks add no k-points between the lines that a note describes, so a value can occasionally be off by several times what they show, above all where many bands cross near an edge, as in a supercell."}, "notes": ["Each mass is that of one parabolic band with as many electrons and the same conductivity or Seebeck coefficient.", "The values without an axis are for grains of all orientations side by side.", "While one sign of carrier conducts, the coefficient depends on how the relaxation time changes with energy, and not on its length. The second set of values has scattering in proportion to the density of states, which in doped crystals missed measurements by more, nearly always falling short, and sometimes had the wrong sign.", "The highest power factor is sought among the dopings of 10¹⁷ to 10²¹ per cm³ that give the coefficient the carriers' own sign, and leave the Fermi level within 0.5 eV of the gap.", "Doping only moves the Fermi level in the static crystal's bands, which is crude at 10²¹ per cm³. Phonon drag and polarons are left out, and whether the crystal can be so doped or so heated isn't calculated.", "The remaining notes are on the crystal's structure and ground state.", "The gap in r²SCAN is typically 20 to 30% too narrow, by our tests."], "structure": {"cell": {"a": 5.729, "b": 13.524, "c": 9.508}, "sites": [["Ba", "4a", 0, 0.0165, 0], ["Al", "4a", 0, 0.2873, 0.0377], ["Al", "4a", 0, 0.4736, 0.2541], ["Si", "4a", 0, 0.298, 0.4853], ["Si", "8b", 0.2445, 0.3265, 0.7606], ["O", "4a", 0, 0.4068, 0.4104], ["O", "4a", 0, 0.4068, 0.1016], ["O", "8b", 0.2494, 0.0502, 0.2592], ["N", "4a", 0, 0.2081, 0.35], ["N", "4a", 0, 0.2874, 0.8446], ["N", "8b", 0.246, 0.2893, 0.5881]], "relaxed_in": "r²SCAN", "starting_structure": "a calculated one from the Open Quantum Materials Database"}, "values": {"net_doping_per_cm3": [1e+18, 1e+19, 1e+20, 1e+21], "seebeck_coefficient_microvolt_per_K": {"300 K": [-424, -232, -80, -22], "600 K": [-516, -320, -142, -42], "900 K": [-571, -374, -188, -62]}, "seebeck_coefficient_with_scattering_by_density_of_states_microvolt_per_K": {"300 K": [-377, -187, -48, 9], "600 K": [-462, -267, -94, 14], "900 K": [-512, -315, -130, 6]}, "seebeck_coefficient_by_axis_microvolt_per_K": {"a": {"300 K": [-423, -231, -78, -11], "600 K": [-513, -316, -138, -21], "900 K": [-564, -367, -179, -33]}, "b": {"300 K": [-423, -230, -78, -8], "600 K": [-512, -316, -137, -14], "900 K": [-562, -365, -177, -23]}, "c": {"300 K": [null, null, null, -36], "600 K": [-522, -326, -150, -68], "900 K": [-586, -389, -205, -97]}}, "conductivity_over_relaxation_time_1e18_per_ohm_m_s": {"300 K": [0.046, 0.46, 4.3, 26], "600 K": [0.043, 0.43, 4.0, 25], "900 K": [0.039, 0.39, 3.7, 24]}, "conductivity_over_relaxation_time_by_axis_1e18_per_ohm_m_s": {"a": {"300 K": [0.043, 0.42, 3.9, 20], "600 K": [0.039, 0.39, 3.6, 19], "900 K": [0.035, 0.35, 3.2, 17]}, "b": {"300 K": [0.05, 0.5, 4.5, 22], "600 K": [0.046, 0.46, 4.2, 21], "900 K": [0.041, 0.41, 3.8, 19]}, "c": {"300 K": [null, null, 4.4, 37], "600 K": [0.044, 0.44, 4.3, 36], "900 K": [0.042, 0.42, 4.1, 35]}}, "fermi_level_above_the_conduction_band_bottom_eV": {"300 K": [-0.06, 0.0, 0.12, 0.47], "600 K": [-0.18, -0.06, 0.1, 0.45], "900 K": [-0.33, -0.14, 0.07, 0.43]}, "conductivity_mass_in_electron_masses": {"300 K": [0.61, 0.61, 0.66, 1.1], "600 K": [0.65, 0.66, 0.7, 1.1], "900 K": [0.71, 0.72, 0.76, 1.2]}, "seebeck_mass_in_electron_masses": {"300 K": [0.58, 0.58, 0.6, 0.72], "600 K": [0.59, 0.6, 0.61, 0.7], "900 K": [0.61, 0.61, 0.62, 0.71]}, "highest_power_factor_over_relaxation_time_1e10_W_per_m_K2_s": {"300 K": 3.1, "600 K": 8.1, "900 K": 14}, "doping_at_that_power_factor_per_cm3": {"300 K": 4e+19, "600 K": 1e+20, "900 K": 2e+20}, "seebeck_coefficient_at_that_power_factor_microvolt_per_K": {"300 K": -133, "600 K": -142, "900 K": -148}, "gap_of_these_bands_eV": 4.03}, "ground_state": {"method": "r²SCAN", "program": "dft", "energy_above_hull_meV_per_atom": 0, "magnetic_order": "none"}, "notes_on_the_results": {"notes": ["The bands have a gap of 4.03 eV, against a gap of 4.03 eV without spin–orbit coupling.", "Within 0.3 eV of their bottom, the conduction bands have minima at Γ (one valley).", "The sums count the calculated bands' states within 1.2 eV of the band edges, with BoltzTraP2's limit on the Fermi function's argument (fd._FD_XMAX) set to 60. For the second set, our script finds the mean squared velocity at each energy in bins of 0.005 meV, on up to eight randomly shifted k-meshes.", "BoltzTraP2 interpolated the bands from 272 k-points that symmetry leaves distinct, and misses further points near the edges by about 1 meV. The crystal's lattice planes lie up to 9.5 Å apart, so each k-point near a band edge was put on a line of 12 across the zone, at right angles to those planes. As a check, the sums were repeated with lines of half as many, and with a Fourier series that is smoother from one line to the next, each time with other random shifts. That changes the given tables of Seebeck coefficients and conductivities by 5% or less, with a coefficient's size taken as at least 86 μV/K and at most 500. Any that it changes by over 5%, or doesn't give, is null, as is an axis's coefficient wherever its conductivity is. So is any mass or power factor that rests on one, or itself changes by over 10%, or whose best doping isn't settled."]}, "run_times": {"this_property": ["r²SCAN+SOC single point with band energies, 3 runs (28 atoms, 32 k-points): from 23 s (bands at 4 k-points) to 75 s (bands at 84 k-points) on 16 vCPUs, summing to 2.2 min.", "r²SCAN+SOC single point with band energies (28 atoms, 32 k-points, bands at 194 k-points): 31 min on 16 vCPUs (Intel Xeon).", "BoltzTraP2, band interpolation and Boltzmann transport, 3 runs (28 atoms, 18 bands): from 18 s to 22 s (both of those: 272 irreducible k-points) on 4 vCPUs (AMD EPYC), summing to 61 s.", "BoltzTraP2, band interpolation and search for valleys (28 atoms, 18 bands, 84 irreducible k-points): 2 s on 4 vCPUs (Intel Xeon).", "Together these used 8.8 vCPU-hours."]}}